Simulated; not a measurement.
{"material": "AlN with Zn on 8.33% of the cation sites and Hf on 8.33% of the cation sites, as a (0001) film at +1% biaxial strain", "wanted": "its permittivity, stiffness and piezoelectric constants", "series": ["AlN with 4 X on cation sites and 4 Hf on cation sites, in a cell of 48 formula units, as a film at +1% strain: the element X changes", "AlN with 4 Zn on cation sites and 4 X on cation sites, in a cell of 48 formula units, as a film at +1% strain: the element X changes", "AlN with 4 Zn on cation sites and 4 Hf on cation sites, in a cell of 48 formula units, as a film: the strain changes", "AlN with n Zn on cation sites and n Hf on cation sites, in a cell of 48 formula units, as a film at +1% strain: the number n changes"], "method": "Plane-wave PAW DFT in our DFT code, at 0 K, in a neutral periodic cell of 48 formula units, Al40Zn4Hf4N48, with a smooth cutoff centred at 570 eV (510 in HSE06). Structures were searched with the learned potential PET-MAD, and relaxed on the forces of r²SCAN+rVV10. The cations are in one fixed quasi-random arrangement. The film is a bulk cell with no surfaces, whose plane is held at this strain from the same composition's stress-free wurtzite phase (positive is tensile). Its height is free. Values in r²SCAN, PBEsol and LDA are each relaxed again in that functional, on its own lattice. Gaps are between the last filled and the first empty level on four k-points that include Γ, after a search for lower electronic states, and HSE06's are on the r²SCAN+rVV10 structures. Optical permittivities and Born charges are by perturbation theory, on k-points that our DFT code refines. The ions' harmonic response, the stiffness and the Berry phases are by finite differences on the k-point (¼, ¼, ¼).", "definitions": "Permittivities are relative and at fixed strain, stiffnesses are at fixed field, and piezoelectric constants are the proper ones. All are those of one domain, with no part from moving walls, hopping defects or a change of phase. Axis 3 is c, from a cation to the anion that it bonds along c, and the tensors are averaged about it. d33f = e33/C33 and e31f = e31 − e33·C13/C33 are a clamped film's, kt² = e33²/(e33² + ε₀·ε33·C33), and the sound speed is the longitudinal one at open circuit. Stiffnesses are the slopes of the stress in the strained state, and C13 is that of σ3. The effective polar frequency is that at which one vibration with all the Born charges' strength would give the ions' part of the permittivity. The shifts are means along axis 3, for a field or a strain along it, and linearity is tested only there. Coordinations are Hoppe's effective ones.", "known_errors": ["Mean errors of r²SCAN+rVV10 against measurements at room temperature, with marks that were set beforehand: undoped wurtzites' stiffness, 5% on 15 values (mark 10%); undoped wurtzites' piezoelectric constants, 17% on 6 values (mark 20%); undoped wurtzites' static permittivity, 8% on 5 values (mark 15%); AlScN's stiffness, 5% on 14 values (mark 10%) and 8% on 6 changes with doping (mark 50%); AlScN's piezoelectric constants e, 10% on 11 values (mark 20%) and 22% on 2 changes with doping (mark 50%); AlScN's piezoelectric constants d, 13% on 7 values (mark 30%); d33 in wurtzite alloys other than AlScN, 57% on 4 values (mark 30%), which misses; their gain in d33, 37% on 6 changes with doping (mark 50%); AlN alloys' coupling, 36% on 7 values (mark 30%) and 65% on 2 changes with doping (mark 50%), which misses; AlN alloys' sound speed, 6% on 5 values (mark 7%) and 20% on 3 changes with doping (mark 50%); AlN alloys' static permittivity, 19% on 8 values (mark 20%); wurtzites' optical permittivity, 12% on 11 values (mark 10%) and 37% on 5 changes with doping (mark 50%), which misses.", "For AlN and its alloys alone, the sizes were off by these amounts: static permittivity −35 to +15% (9 values); constants e −13 to +24% (14 values); constants d −22 to +28% (9 values); coupling −4 to +94% (7 values); stiffness −16 to +14% (19 values); optical permittivity −6 to −3% (3 values).", "Most alloys' measured values are films' or resonators', and laboratories differ by up to about half, so that error may not all be the method's. Strained films, GaN's piezoelectric constants and hosts other than AlN, GaN and ZnO weren't checked against measurements.", "Against denser k-meshes, in three alloys, the semilocal permittivities, stiffnesses and e33 moved by 0.2% at most, and the shears' e by under 2%.", "In 8 polar cells VASP, along our DFT code's patterns of shifts, differed on average by 12.6% in the ions' part of ε33, 1.2% in e33 and 0.3% in C33.", "In 12 nitride alloys, the standard deviation between two or three quasi-random arrangements was 0 to 8% in e33, 1 to 12% in d33f and 0 to 5% in ε33."], "phases": {"wurtzite": {"static_permittivity_33": {"r²SCAN+rVV10": 11.63, "r²SCAN": 11.69, "PBEsol": 12.54, "LDA": 12.19}, "static_permittivity_11": {"r²SCAN+rVV10": 8.72, "r²SCAN": 8.75, "PBEsol": 9.26, "LDA": 9.04}, "optical_permittivity_33": {"r²SCAN+rVV10": 4.9, "r²SCAN": 4.87, "PBEsol": 5.37, "LDA": 5.27}, "optical_permittivity_11": {"r²SCAN+rVV10": 4.63, "r²SCAN": 4.61, "PBEsol": 5.04, "LDA": 4.96}, "e33_C_per_m2": {"r²SCAN+rVV10": 1.98, "r²SCAN": 1.91, "PBEsol": 2.09, "LDA": 2.17}, "e31_C_per_m2": {"r²SCAN+rVV10": -0.6, "r²SCAN": -0.57, "PBEsol": -0.64, "LDA": -0.67}, "e15_C_per_m2": {"r²SCAN+rVV10": -0.24, "r²SCAN": -0.22, "PBEsol": -0.26, "LDA": -0.28}, "d33f_pm_per_V": {"r²SCAN+rVV10": 6.66, "r²SCAN": 6.43, "PBEsol": 7.72, "LDA": 7.67}, "e31f_C_per_m2": {"r²SCAN+rVV10": -1.37, "r²SCAN": -1.29, "PBEsol": -1.52, "LDA": -1.6}, "thickness_coupling_kt2_percent": {"r²SCAN+rVV10": 11.3, "r²SCAN": 10.6, "PBEsol": 12.7, "LDA": 13.4}, "C33_GPa": {"r²SCAN+rVV10": 296, "r²SCAN": 297, "PBEsol": 271, "LDA": 283}, "C11_GPa": {"r²SCAN+rVV10": 348, "r²SCAN": 346, "PBEsol": 325, "LDA": 341}, "C12_GPa": {"r²SCAN+rVV10": 132, "r²SCAN": 128, "PBEsol": 128, "LDA": 136}, "C13_GPa": {"r²SCAN+rVV10": 115, "r²SCAN": 112, "PBEsol": 114, "LDA": 121}, "C44_GPa": {"r²SCAN+rVV10": 112, "r²SCAN": 112, "PBEsol": 102, "LDA": 106}, "sound_speed_along_c_km_per_s": {"r²SCAN+rVV10": 8.82, "r²SCAN": 8.81, "PBEsol": 8.51, "LDA": 8.63}, "gap_eV": {"r²SCAN+rVV10": 2.9, "r²SCAN": 2.93, "PBEsol": 2.49, "LDA": 2.47, "HSE06": 3.72}, "lattice_constants_A": {"r²SCAN+rVV10": [3.193, 4.97], "r²SCAN": [3.197, 4.979], "PBEsol": [3.201, 4.971], "LDA": [3.175, 4.93]}, "what_explains_them_in_r²SCAN+rVV10": {"c_over_a": 1.556, "mean_u": 0.3887, "least_and_most_buckling_of_a_column_A": [0.32, 0.62], "volume_per_cation_site_A3": 21.94, "density_g_per_cm3": 4.299, "by_element": {"Al": {"coordination": 4.0, "bond_A": 1.903, "bader_charge_e": 2.5, "born_charge_11_33_e": [2.58, 2.75], "shift_against_N_pm_per_MV_per_cm": 0.25, "shift_against_N_pm_per_percent_of_strain": 1.06}, "Zn": {"coordination": 3.9, "bond_A": 2.047, "bader_charge_e": 1.09, "born_charge_11_33_e": [1.83, 1.99], "shift_against_N_pm_per_MV_per_cm": 0.37, "shift_against_N_pm_per_percent_of_strain": 1.06}, "Hf": {"coordination": 4.0, "bond_A": 2.046, "bader_charge_e": 2.34, "born_charge_11_33_e": [3.49, 4.25], "shift_against_N_pm_per_MV_per_cm": 0.45, "shift_against_N_pm_per_percent_of_strain": 2.09}, "N": {"coordination": 3.9, "bond_A": 1.92, "bader_charge_e": -2.37, "born_charge_11_33_e": [-2.6, -2.81]}}, "mean_stress_in_the_plane_GPa": 4.1, "effective_polar_frequency_11_33_per_cm": [621, 522], "ions'_part_of_the_permittivity_33": {"linear": 6.73, "between fields of ±1 MV/cm": 6.73}, "with_the_ions_clamped": {"e33_C_per_m2": -0.46, "C33_GPa": 425}, "ions'_part_of_e33_C_per_m2": {"linear": 2.43, "between strains of ±0.5%": 2.43}}}}, "changes": {"from": "AlN with Zn on 8.33% of the cation sites and Hf on 8.33% of the cation sites, as a (0001) film at 0% biaxial strain", "the wurtzite phase's static permittivity along c": {"r²SCAN+rVV10": 0.3, "r²SCAN": 0.28, "PBEsol": 0.34, "LDA": 0.34, "methods_agree_on_the_sign": "yes"}, "the wurtzite phase's e33, in C/m²": {"r²SCAN+rVV10": 0.22, "r²SCAN": 0.21, "PBEsol": 0.23, "LDA": 0.24, "methods_agree_on_the_sign": "yes"}, "the wurtzite phase's d33 with its plane clamped, in pm/V": {"r²SCAN+rVV10": 1.23, "r²SCAN": 1.18, "PBEsol": 1.48, "LDA": 1.46, "methods_agree_on_the_sign": "yes"}, "the wurtzite phase's thickness coupling kt², in %": {"r²SCAN+rVV10": 2.6, "r²SCAN": 2.5, "PBEsol": 3.0, "LDA": 3.1, "methods_agree_on_the_sign": "yes"}, "the wurtzite phase's C33, in GPa": {"r²SCAN+rVV10": -27, "r²SCAN": -26, "PBEsol": -26, "LDA": -28, "methods_agree_on_the_sign": "yes"}}, "r²SCAN+rVV10_structure_of_the_wurtzite_phase": {"cell_A": [[9.579, 0.0, 0.0], [0.0, 11.061, 0.0], [0.0, 0.0, 9.94]], "fractional_positions": {"Al": "0.9994 0.9998 0.9987; 0.1658 0.2467 0.9988; 0.0019 0.1614 0.2513; 0.1649 0.4080 0.2494; 0.9995 0.9991 0.5023; 0.1643 0.2446 0.5025; 0.0000 0.1655 0.7501; 0.1637 0.4123 0.7535; 0.0053 0.5028 0.9946; 0.1602 0.7557 0.9943; 0.0021 0.6728 0.2542; 0.1636 0.9251 0.2520; 0.9974 0.5006 0.5075; 0.1623 0.7584 0.5051; 0.0003 0.6682 0.7497; 0.1659 0.9201 0.7510; 0.3329 0.0007 0.9970; 0.5010 0.2473 0.9989; 0.3321 0.1665 0.2503; 0.5002 0.4028 0.2473; 0.5027 0.2427 0.5023; 0.3341 0.1641 0.7507; 0.3326 0.4924 0.9982; 0.4994 0.7563 0.9895; 0.5000 0.9294 0.2546; 0.5012 0.7588 0.5093; 0.4992 0.9207 0.7511; 0.8326 0.2438 0.9937; 0.6659 0.1594 0.2519; 0.6687 0.9986 0.5011; 0.8335 0.2453 0.5055; 0.6652 0.1648 0.7508; 0.8347 0.4157 0.7549; 0.6619 0.4981 0.9891; 0.8386 0.7538 0.9934; 0.8363 0.9233 0.2524; 0.6713 0.4979 0.5115; 0.8366 0.7530 0.5072; 0.6690 0.6689 0.7519; 0.8344 0.9186 0.7514", "Zn": "0.3319 0.0025 0.5030; 0.5013 0.4094 0.7528; 0.3313 0.6709 0.7555; 0.6671 0.9998 0.9999", "Hf": "0.3277 0.6700 0.2258; 0.3344 0.4974 0.4982; 0.8372 0.4126 0.2407; 0.6684 0.6731 0.2449", "N": "0.9995 0.0024 0.1911; 0.1622 0.2472 0.1910; 0.9980 0.1653 0.4429; 0.1519 0.4114 0.4403; 0.9991 0.0024 0.6926; 0.1651 0.2485 0.6939; 0.0003 0.1660 0.9415; 0.1655 0.4138 0.9452; 0.0137 0.5086 0.1891; 0.1514 0.7622 0.1885; 0.9992 0.6647 0.4448; 0.1546 0.9148 0.4385; 0.9998 0.4992 0.6978; 0.1559 0.7569 0.6933; 0.0007 0.6658 0.9411; 0.1650 0.9188 0.9438; 0.3312 0.0024 0.1925; 0.5026 0.2421 0.1925; 0.3320 0.1815 0.4374; 0.5171 0.4107 0.4395; 0.3311 0.0000 0.7051; 0.4998 0.2368 0.6889; 0.3323 0.1682 0.9447; 0.4977 0.4148 0.9571; 0.3329 0.4835 0.2014; 0.5014 0.7680 0.1849; 0.3333 0.6788 0.4396; 0.5102 0.9141 0.4415; 0.3217 0.4958 0.6963; 0.5096 0.7545 0.6966; 0.3300 0.6638 0.9784; 0.4899 0.9148 0.9392; 0.6694 0.9985 0.2049; 0.8343 0.2368 0.1887; 0.6707 0.1655 0.4434; 0.8347 0.4154 0.4474; 0.6695 0.9998 0.6928; 0.8344 0.2511 0.6956; 0.6663 0.1766 0.9384; 0.8361 0.4170 0.9531; 0.6560 0.4958 0.1859; 0.8456 0.7571 0.1890; 0.6680 0.6653 0.4504; 0.8354 0.9148 0.4445; 0.6786 0.5050 0.6986; 0.8345 0.7507 0.6960; 0.6678 0.6677 0.9499; 0.8447 0.9128 0.9390"}}, "run_times": ["one phase's search with PET-MAD, and its r²SCAN+rVV10 relaxations in our DFT code (96 atoms): 215 s on 4 vCPUs (AMD EPYC).", "one phase's search with PET-MAD, and its r²SCAN+rVV10 relaxations in our DFT code (96 atoms): 157 s on 8 vCPUs (AMD EPYC).", "one phase's r²SCAN+rVV10 relaxations in our DFT code as a clamped film, with starts and steps from PET-MAD (96 atoms): 362 s on 8 vCPUs (Intel Xeon).", "r²SCAN+rVV10 relaxations and responses to fields and strains, for 1 phase, in our DFT code (96 atoms): 933 s on 16 vCPUs (Intel Xeon).", "the phases relaxed again in r²SCAN, in our DFT code, with steps from PET-MAD (96 atoms): 198 s on 8 vCPUs (Intel Xeon).", "r²SCAN relaxations and responses to fields and strains, for 1 phase, in our DFT code (96 atoms): 1,010 s on 16 vCPUs (Intel Xeon).", "the phases relaxed again in PBEsol, in our DFT code, with steps from PET-MAD (96 atoms): 211 s on 8 vCPUs (Intel Xeon).", "PBEsol relaxations and responses to fields and strains, for 1 phase, in our DFT code (96 atoms): 302 s on 16 vCPUs (AMD EPYC).", "the phases relaxed again in LDA, in our DFT code, with steps from PET-MAD (96 atoms): 60 s on 8 vCPUs (Intel Xeon).", "LDA relaxations and responses to fields and strains, for 1 phase, in our DFT code (96 atoms): 343 s on 16 vCPUs (Intel Xeon).", "HSE06 single points in our DFT code, with a search for lower electronic states (96 atoms): 384 s on 16 vCPUs (Intel Xeon)."]}